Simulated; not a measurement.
{"formula": "Ni2Pd3Cu", "space_group": "P4/mmm", "property": "magnetic moments under pressure", "method": {"name": "r²SCAN, from cells of slightly less and more volume with the shape and atoms relaxed, at 0 K", "program": "dft", "known_error": "In our tests of r²SCAN on three strongly magnetic metals, the net moment's fall with pressure was within 12% of the measured one in two of them, but three times too small in YFe₂, and in 29 crystals whose d ln m/d ln V was 1 or more, another meta-GGA found no magnetic order in half, and typically differed by a factor of two in the rest."}, "notes": ["The remaining notes are on the crystal's structure and ground state.", "r²SCAN can give a metal moments that are too large, or that the real one lacks, and can choose the wrong order."], "caution": "Some of these results are doubtful; see the notes after them.", "structure": {"cell": {"a": 2.723, "c": 10.551}, "sites": [["Ni", "2g", 0, 0, 0.1666], ["Pd", "1c", 0.5, 0.5, 0], ["Pd", "2h", 0.5, 0.5, 0.3304], ["Cu", "1b", 0, 0, 0.5]], "relaxed_in": "r²SCAN", "starting_structure": "a calculated one from the Alexandria database"}, "values": {"log_moment_slope_with_log_volume": 0.55, "hydrostatic_bulk_modulus_GPa": 183}, "ground_state": {"method": "r²SCAN", "program": "dft", "energy_above_hull_meV_per_atom": 43, "magnetic_order": "ferromagnetic", "kind_of_order_is_decided_in_this_method": false}, "notes_on_the_results": {"notes": ["With 2% less and more volume (steps of 0.02 in ln V), and the shape and atoms relaxed, in the same magnetic order, the pressure changes by +3.85 and −3.47 GPa, which is a bulk modulus of 183 GPa. Each 1% of volume changes a by 0.33% and c by 0.34%.", "The integral of the spin density's size, which is 0.52 μB per atom, changes by −1.13% when squeezed and by +1.07% when stretched, so d ln m/d ln V is 0.55. The net moment changes by −0.026 and +0.026 μB per formula unit.", "Its elastic constants didn't settle whether the structure is mechanically stable, and these results are for it with its symmetry kept.", "The remaining notes are on the crystal's structure and ground state.", "The magnetic order is undecided, since the lowest states are too close to rank with confidence."]}, "run_times": {"this_property": ["r²SCAN relaxation in a fixed cell, 7 runs (6 atoms, 1,176 k-points, spin-polarised): from 10 s (1 step) to 26 s (3 steps) on 16 vCPUs, summing to 2.1 min."]}}